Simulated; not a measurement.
{"material": "HfO2 with Ge on 37.5% of the cation sites, stress-free", "series": ["HfO2 with n Ge on cation sites, in a cell of 32 formula units, stress-free: the number n changes", "Fluorite oxides with 12 Ge on cation sites, in a cell of 32 formula units, stress-free: the host changes", "HfO2 with 12 X on cation sites, in a cell of 32 formula units, stress-free: the element X changes"], "method": "Plane-wave PAW DFT in our DFT code, with static nuclei, in a neutral periodic cell of 32 formula units, Hf20Ge12O64. Structures were searched with the learned potential PET-MAD, which also proposed the steps, and relaxed on r²SCAN+rVV10's forces at the k-point (¼, ¼, ¼). Values in r²SCAN, PBEsol and LDA are each relaxed again in that functional, on its own lattice, and HSE06's are single points on the r²SCAN+rVV10 structures. Energies, gaps and charges are taken on four k-points that include Γ, after a search for lower electronic states, which also tries spin in the main method, and in the others if the gap is narrow. A gap is between the last filled and the first empty level there, a defect's included. The smooth cutoff is centred at 570 eV, or 510 eV in HSE06. The cell's edges are free and its angles held, but for the monoclinic phase's own. The polar phase's long axis is a, its polar and spacer layers alternate along b, and its polar axis is c. Space groups are those of the pure oxides. Each phase was tested for a plateau by relaxing its atoms further, towards 0.001 eV/Å, and then its cell if they moved, and any fall of over 0.5 meV per formula unit was kept. The cations are in one fixed quasi-random arrangement. Coordinations are Hoppe's effective ones, with their weighted bond lengths. The search for the tetragonal phase leans against forms in which Hf and Zr lose their eighth bond, and of two searches for a sevenfold phase, one that keeps it whole is preferred to one that half collapses. Two cells' levels are lined up by the mean electrostatic potential at their O atoms. There is no vibrational, surface or interface energy.", "known_errors": ["The checks against measurements give mean differences, for r²SCAN+rVV10 unless another method is named. Our marks were set beforehand. A value's is in brackets, and changes between compositions or stresses have to be within 50% of their size, with 80% going the right way.", "The polar phase's lattice constants, against measured ones of HfO2 with Ce, Y or Zr and of ZrO2: 0.6% off on 16 values (mark 1%). This met our marks.", "The HSE06 gap, against a film of Hf0.5Zr0.5O2: 6% too high on 1 value (mark 10%). This met our marks.", "The tetragonal phase's energy over the monoclinic's at 0 K, against the heats of that change in hot HfO2 and ZrO2: 28% too high on 2 values (mark 30%); the change is 98% off. This missed our marks.", "Whether the dopants with which one lab found a high remanent polarisation (Y, La, Sr, Ba, Nd, Sm and Er) favour polar over monoclinic HfO2, at 6.25%, more than those with a low one (Al, Ga, In, Mg, Co and Ni): 42 of 42 pairs go the right way. This met our marks. The order within either group wasn't tested.", "Which way HfO2's phases move with more Y, Sr, Ba, Mg or Ce, against experiment: 5 of 6 go the right way. This met our marks. The wrong one is Mg's.", "Other dopants weren't checked, nor the effects of vacancies or strain.", "VASP's r²SCAN+rVV10 differs by 6% on 23 energies (of 36 meV per formula unit on average).", "In undoped crystals, on 33 energies (of 47 meV per formula unit on average), the differences from the RPA are 6% for r²SCAN+rVV10, 33% for r²SCAN, 13% for PBEsol, 35% for LDA and 50% for HSE06.", "A doped cell's stress-free phases are searched twice, the second time harder. So a lower form may remain.", "Another quasi-random arrangement of the dopants changed 84 energies between phases by 24% on average, and 28 meV per formula unit at most."], "doubts": ["Some of these results are doubtful; see the notes after them."], "r²SCAN+rVV10_over_the_polar_phase_in_two_other_quasi_random_arrangements_searched_once_meV_per_formula_unit": ["no polar phase was found", "no polar phase was found"], "phases": {"polar orthorhombic (Pca2₁)": {"search": "PET-MAD relaxed 27 starts, of which 0 kept this phase, and r²SCAN+rVV10 refined 2.", "not_found": "In r²SCAN+rVV10 it relaxed to a structure nearer to the Pbcn phase. It ended 0.24 Å rms from the pure Pbcn phase, with 0 atoms over 0.7 Å from its sites, and 23% of the way to the polar phase. That end lies at +0.0 meV per formula unit from the Pbcn phase."}, "monoclinic (P2₁/c)": {"search": "PET-MAD relaxed 27 starts, of which 0 kept this phase, and r²SCAN+rVV10 refined 2.", "not_found": "In r²SCAN+rVV10 it relaxed to a structure nearer to the Pbcn phase. It ended 0.25 Å rms from the pure Pbcn phase, with 0 atoms over 0.7 Å from its sites, and 20% of the way to the monoclinic phase. That end lies at -19.8 meV per formula unit from the Pbcn phase."}, "antipolar orthorhombic (Pbca)": {"search": "PET-MAD relaxed 27 starts, of which 0 kept this phase, and r²SCAN+rVV10 refined 2.", "not_found": "In r²SCAN+rVV10 it relaxed to a structure nearer to the tetragonal phase. It ended 0.46 Å rms from the pure tetragonal phase, with 6 atoms over 0.7 Å from its sites, and 23% of the way to the antipolar phase. That end lies at -85.2 meV per formula unit from the Pbcn phase."}, "tetragonal (P4₂/nmc)": {"search": "PET-MAD relaxed 27 starts, of which 0 kept this phase, and r²SCAN+rVV10 refined 2.", "not_found": "In r²SCAN+rVV10 it relaxed to a structure nearer to the Pbcn phase. It ended 0.37 Å rms from the pure Pbcn phase, with 6 atoms over 0.7 Å from its sites, and 44% of the way to the tetragonal phase. That end lies at -21.7 meV per formula unit from the Pbcn phase."}, "non-polar orthorhombic (Pbcn)": {"search": "PET-MAD relaxed 51 starts, of which 51 kept this phase, and r²SCAN+rVV10 refined 2.", "r²SCAN+rVV10": {"a_b_c_A": [5.405, 4.795, 4.969], "volume_per_cation_site_A3": 32.2, "by_element": {"Ge": {"coordination": 5.5, "bond_A": 1.902, "bader_charge_e": 2.55}, "Hf": {"coordination": 5.8, "bond_A": 2.076, "bader_charge_e": 2.73}, "O": {"coordination": 2.7, "bond_A": 1.993, "bader_charge_e": -1.33}}}, "r²SCAN": {"a_b_c_A": [5.534, 4.749, 5.022]}, "PBEsol": {"a_b_c_A": [5.393, 4.814, 4.973]}, "gap_eV": {"r²SCAN+rVV10": 3.73, "r²SCAN": 3.68, "PBEsol": 2.94, "HSE06": 4.89}}}, "r²SCAN+rVV10_structure_of_the_polar_start's_end": {"cell_A": [[10.808, 0.0, 0.0], [0.0, 9.591, 0.0], [0.0, 0.0, 9.938]], "fractional_positions": {"Ge": "0.0245 0.0094 0.0249; 0.0258 0.0127 0.5176; 0.9573 0.2438 0.2745; 0.2150 0.4973 0.2713; 0.4703 0.2637 0.2889; 0.5557 0.5071 0.5168; 0.4636 0.7339 0.7589; 0.7807 0.2522 0.0153; 0.7187 0.5060 0.2738; 0.7178 0.5161 0.7653; 0.7889 0.7483 0.0295; 0.7895 0.7535 0.5230", "Hf": "0.9779 0.2501 0.7798; 0.0128 0.4871 0.0433; 0.0223 0.4996 0.5156; 0.9755 0.7708 0.2791; 0.9826 0.7614 0.7756; 0.2304 0.0057 0.2716; 0.2341 0.9952 0.7634; 0.2764 0.2596 0.0383; 0.2787 0.2651 0.5319; 0.2132 0.4911 0.7774; 0.2698 0.7453 0.0102; 0.2664 0.7434 0.5067; 0.5049 0.9957 0.0257; 0.5244 0.9870 0.5333; 0.4877 0.2546 0.7755; 0.5382 0.4975 0.0240; 0.4715 0.7465 0.2674; 0.7182 0.0080 0.2700; 0.7220 0.9788 0.7955; 0.7722 0.2540 0.5341", "O": "0.1689 0.1041 0.1038; 0.0625 0.1106 0.3572; 0.1714 0.1046 0.5966; 0.0686 0.0897 0.8662; 0.0796 0.3570 0.1932; 0.1890 0.4086 0.4275; 0.0943 0.3634 0.6580; 0.1486 0.3552 0.9203; 0.1839 0.5819 0.1077; 0.0752 0.6042 0.3423; 0.1658 0.6168 0.6199; 0.0647 0.5957 0.8694; 0.0805 0.8799 0.1442; 0.1469 0.8677 0.3990; 0.0753 0.8913 0.6492; 0.1564 0.8490 0.8848; 0.4290 0.1555 0.1363; 0.3268 0.1590 0.3626; 0.4129 0.1257 0.6306; 0.3314 0.1259 0.8856; 0.3324 0.3816 0.2002; 0.4484 0.3697 0.4460; 0.3416 0.3696 0.6918; 0.4188 0.3676 0.9360; 0.4301 0.6468 0.0958; 0.3168 0.6340 0.3399; 0.4413 0.6311 0.5928; 0.3328 0.6322 0.8441; 0.3348 0.8840 0.1476; 0.3980 0.8825 0.4080; 0.3370 0.8519 0.6626; 0.4158 0.8552 0.9039; 0.6816 0.1300 0.1020; 0.5717 0.1286 0.3709; 0.6664 0.1076 0.6259; 0.5725 0.0984 0.8679; 0.5797 0.3855 0.1966; 0.6919 0.4066 0.4279; 0.5998 0.3916 0.6652; 0.6747 0.3771 0.9182; 0.6861 0.6158 0.1187; 0.5788 0.6070 0.3590; 0.6888 0.6187 0.6042; 0.5733 0.6060 0.8414; 0.5710 0.9004 0.1909; 0.6711 0.8712 0.4407; 0.5710 0.8654 0.6955; 0.6698 0.8612 0.9568; 0.9250 0.1348 0.1145; 0.8210 0.1548 0.3562; 0.9250 0.1327 0.6104; 0.8177 0.1459 0.8639; 0.8311 0.3799 0.1767; 0.9335 0.3512 0.4235; 0.8395 0.3923 0.6846; 0.9108 0.3540 0.9412; 0.9254 0.6554 0.1055; 0.8252 0.6393 0.3631; 0.9285 0.6569 0.5987; 0.8180 0.6367 0.8652; 0.8203 0.8617 0.1789; 0.9101 0.8922 0.4345; 0.8213 0.8566 0.6771; 0.9107 0.8850 0.9331"}}, "notes_on_the_results": {"doubts": ["In LDA, the Pbcn phase distorted past our own limits for counting it as that phase. It ended 0.32 Å rms from the pure Pbcn phase, with 2 atoms over 0.7 Å from its sites, and 46% of the way to the polar phase."]}, "run_times": ["one phase's search with PET-MAD, and its r²SCAN+rVV10 relaxations in our DFT code, 20 runs (96 atoms): 212 to 1,014 s each on 8 vCPUs (AMD EPYC).", "tighter r²SCAN+rVV10 relaxations of the phases in our DFT code, 4 runs (96 atoms): 123 to 283 s each on 8 vCPUs (Intel Xeon).", "r²SCAN+rVV10 single points in our DFT code, with a search for lower electronic states and Bader charges (96 atoms): 628 s on 16 vCPUs (Intel Xeon).", "the phases, bands and saddle relaxed again in r²SCAN, in our DFT code, with steps from PET-MAD (96 atoms): 119 s on 8 vCPUs (AMD EPYC).", "tighter r²SCAN relaxations of the phases in our DFT code (96 atoms): 75 s on 8 vCPUs (Intel Xeon).", "r²SCAN single points in our DFT code, with a search for lower electronic states (96 atoms): 53 s on 16 vCPUs (AMD EPYC).", "the phases, bands and saddle relaxed again in PBEsol, in our DFT code, with steps from PET-MAD (96 atoms): 77 s on 8 vCPUs (AMD EPYC).", "tighter PBEsol relaxations of the phases in our DFT code (96 atoms): 64 s on 8 vCPUs (Intel Xeon).", "PBEsol single points in our DFT code, with a search for lower electronic states (96 atoms): 29 s on 16 vCPUs (Intel Xeon).", "the phases, bands and saddle relaxed again in LDA, in our DFT code, with steps from PET-MAD (96 atoms): 132 s on 8 vCPUs (AMD EPYC).", "HSE06 single points in our DFT code, with a search for lower electronic states (96 atoms): 15 s on one H200."]}